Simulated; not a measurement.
{"formula": "Fe", "space_group": "Im-3m", "property": "a calculation that gave no result", "of": {"calculation": "a random alloy's supercell", "settings": {"element": "Fe", "by": "Cr", "share": 0.5}}, "method": {"name": "a random alloy's supercell, for the crystal as relaxed in r²SCAN", "program": "dft"}, "notes": ["The remaining notes are on the crystal's structure and ground state.", "r²SCAN can give a metal moments that are too large, or that the real one lacks, and can choose the wrong order."], "structure": {"cell": {"a": 2.866}, "sites": [["Fe", "2a", 0, 0, 0]], "relaxed_in": "r²SCAN", "starting_structure": "a measured one from the Crystallography Open Database"}, "ground_state": {"method": "r²SCAN", "program": "dft", "energy_above_hull_meV_per_atom": 0, "magnetic_order": "ferromagnetic"}, "notes_on_the_results": {"notes": ["It was stopped before it finished."]}, "run_times": {"this_calculation": ["The learned potential PET-OMat, first guess at the structure, which DFT may not use (1 atom): 11 s on 4 vCPUs (Intel Xeon).", "r²SCAN single point, 18 runs: from 1 s (1 atom, 20×20×20 k-mesh, light settings) to 25 s (2 atoms, 2,048 k-points, spin-polarised, light settings) on 4 vCPUs, summing to 1.9 min.", "r²SCAN relaxation, 7 runs: from 2 s (1 atom, 15×15×15 k-mesh, 2 steps) to 11 s (2 atoms, 8,788 k-points, spin-polarised, 5 steps) on 4 vCPUs, summing to 38 s.", "r²SCAN single point with band energies, 3 runs (2 atoms, 8,788 k-points, spin-polarised): from 4 s (bands at 6 k-points) to 8 s (bands at 819 k-points) on 4 vCPUs (AMD EPYC), summing to 18 s.", "The learned potential PET-OMat, relaxations of the shaken end members, with the choice of their supercell, 2 runs (60 atoms): 15 to 21 s each on 4 vCPUs (Intel Xeon).", "icet and the learned potential PET-OMat, search for a special quasirandom structure, and its relaxation to start DFT from, 2 runs (60 atoms): 17 to 20 s each on 4 vCPUs (Intel Xeon).", "r²SCAN relaxation, with its SCF unconverged, 4 runs (60 atoms, 60 k-points, spin-polarised): 1.8 to 4.1 h each on 16 vCPUs (AMD EPYC), summing to 11 h.", "r²SCAN relaxation, unconverged (60 atoms, 60 k-points, spin-polarised, 6 steps): 3.5 h on 16 vCPUs (AMD EPYC).", "r²SCAN relaxation, out of memory, 2 runs (60 atoms, 60 k-points, spin-polarised): 4 s each on 32 vCPUs (AMD EPYC).", "Together these used 236 vCPU-hours."]}}